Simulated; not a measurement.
{"formula": "C6H22N2O6P2", "space_group": "P2_1/c", "property": "spin–orbit splittings at the band edges", "method": {"name": "r²SCAN with spin–orbit coupling", "program": "dft", "known_error": "In our tests on 11 semiconductors with no atom heavier than tellurium, r²SCAN's split-off energies were typically 5% under the measured ones (in Carrier and Wei, arXiv:cond-mat/0403409), while its gaps are usually too narrow, and its spin splittings have had only one test against measurement (Sakano et al., arXiv:1205.3005)."}, "notes": ["The bands, and so the gap, were made self-consistent with spin–orbit coupling, with no atom moved.", "The crystal has an inversion, which with time reversal keeps every level twofold, so no band's spins are split.", "Coordinates of k are in the reciprocal axes of the conventional cell.", "The remaining notes are on the crystal's structure and ground state.", "In a crystal of molecules, the gap in r²SCAN+rVV10 was typically 35 to 45% narrower than by G₀W₀ in our tests."], "values": {"r²SCAN_gap_without_the_coupling_eV": 7.08, "r²SCAN_gap_with_the_coupling_eV": 7.08, "valence_top_at": "near k = (0.29, 0, −0.54)", "conduction_bottom_at": "Γ", "valence_spin_splitting_meV": 0, "valence_spin_splitting_coefficient_α_eV_Å": 0, "conduction_spin_splitting_meV": 0, "conduction_spin_splitting_coefficient_α_eV_Å": 0}, "structure": {"cell": {"a": 4.892, "b": 8.742, "c": 14.885, "beta": 107.2}, "sites": [["C", "4e", 0.003, 0.1262, 0.3926], ["C", "4e", 0.1079, 0.0122, 0.4729], ["C", "4e", 0.2224, 0.1543, 0.3408], ["H", "4e", 0.0797, 0.7318, 0.7678], ["H", "4e", 0.0489, 0.7351, 0.0796], ["H", "4e", 0.1516, 0.1148, 0.8071], ["H", "4e", 0.1957, 0.5849, 0.1574], ["H", "4e", 0.1541, 0.5979, 0.9449], ["H", "4e", 0.1183, 0.0269, 0.1126], ["H", "4e", 0.2622, 0.2176, 0.7274], ["H", "4e", 0.2572, 0.0526, 0.3031], ["H", "4e", 0.3092, 0.053, 0.5214], ["H", "4e", 0.4281, 0.188, 0.3892], ["H", "4e", 0.5529, 0.6704, 0.4877], ["P", "4e", 0.4698, 0.6254, 0.393], ["O", "4e", 0.179, 0.5503, 0.3707], ["O", "4e", 0.3152, 0.506, 0.6129], ["O", "4e", 0.4855, 0.7385, 0.8326], ["N", "4e", 0.1315, 0.2189, 0.7716]], "relaxed_in": "r²SCAN+rVV10", "starting_structure": "a measured one from the Crystallography Open Database"}, "ground_state": {"method": "r²SCAN+rVV10", "program": "dft", "energy_above_hull_meV_per_atom": 69, "magnetic_order": "none"}, "notes_on_the_results": {"notes": ["Without the coupling, the conduction edge at Γ has three levels within 151 meV. With it, the second pair of levels there lies 89 meV higher than the first, and the third 151 meV higher. The closest fit to one threefold level has a split-off energy of under 1 meV. That doesn't count as a value, since unrelated levels can fit so small an energy by chance.", "Without the coupling, the valence edge isn't a threefold level that lies clear of the other bands, so it gets no split-off energy.", "The remaining notes are on the crystal's structure and ground state.", "Its volume ends 6% smaller than in the measured structure from which it began. The calculation leaves out thermal and zero-point expansion."]}, "run_times": {"this_property": ["r²SCAN single point, 2 runs (76 atoms): 8 s (16 k-points) and 19 s (72 k-points) on 16 vCPUs (AMD EPYC).", "r²SCAN single point with band energies, 2 runs (76 atoms, 16 k-points): 13 s (bands at 15 k-points) and 26 s (bands at 67 k-points) on 16 vCPUs (AMD EPYC).", "r²SCAN+SOC single point with band energies (76 atoms, 16 k-points, with a search for the band edges over many further k-points): 27 s on 16 vCPUs (AMD EPYC).", "Together these used 25 vCPU-minutes."]}}